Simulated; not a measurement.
{"formula": "BaCuO2", "space_group": "P3_121", "property": "magnetic ground state among collinear orders", "method": {"name": "r²SCAN", "program": "dft", "known_error": "On oxides and halides that come out as metals without a U in our tests, it told rightly whether a magnet has a net moment or is an antiferromagnet in 25 of 44, and gave moments to 32 of 38 that have no magnetic order. Its competing phases and elements may have used any of our builds. Put on one zero, their energies agreed within 0.13 meV per atom in nine of ten, but about one magnetic run in fifty ended in another state."}, "notes": ["The moments are spins alone, and a site's is that within a sphere whose radius is about 0.4 of its atom's shortest bond.", "Without a U, r²SCAN can turn an insulating oxide or halide with moments into a metal.", "r²SCAN can give a metal moments that are too large, or that the real one lacks, and can choose the wrong order."], "caution": "Some of these results are doubtful; see the notes after them.", "structure": {"cell": {"a": 5.748, "c": 6.871}, "sites": [["Ba", "3a", 0.3487, 0, "1/3"], ["Cu", "3b", 0.3958, 0, "5/6"], ["O", "6c", 0.1419, 0.6925, 0.9633]], "relaxed_in": "r²SCAN", "starting_structure": "a calculated one from the Alexandria database"}, "values": {"magnetic_order": "ferromagnetic", "kind_of_order_is_decided_in_this_method": false, "net_moment_μB_per_formula_unit": 1.0, "magnetisation_T": 0.18, "site_moments_μB": {"Cu": 0.56, "O": 0.19}, "spin_polarisation_at_fermi_level_percent": -99, "whole_band_gap_of_the_insulating_spin_eV": 2.37, "list_of_orders": [{"order": "parallel spins", "energy_meV_per_magnetic_atom": 0}, {"order": "spins opposed in 1/3 of the Cu–Cu pairs at 3.82 Å, 1/3 at 4.56 Å and none at 5.75 Å", "energy_meV_per_magnetic_atom": 4.8}, {"order": "spins opposed in 1/3 of the Cu–Cu pairs at 3.82 Å, 2/3 at 4.56 Å and 2/3 at 5.75 Å", "energy_meV_per_magnetic_atom": 5.4}, {"order": "spins opposed in 1/3 of the Cu–Cu pairs at 3.82 Å, all at 4.56 Å and 2/3 at 5.75 Å", "energy_meV_per_magnetic_atom": 6.1}, {"order": "spins opposed in all of the Cu–Cu pairs at 3.82 Å, all at 4.56 Å and none at 5.75 Å (0.4 μB on Cu)", "energy_meV_per_magnetic_atom": 34}]}, "ground_state": {"method": "r²SCAN", "program": "dft", "energy_above_hull_meV_per_atom": 91}, "notes_on_the_results": {"notes": ["By their coarse meshes of k-points, the list's energies can be several meV off.", "The polarisation is averaged over about 0.1 eV, and is negative since it favours the minority spin.", "The crystal lies 91 meV per atom above another structure of this formula, one from the Materials Project in space group Cmcm.", "The magnetic order is undecided, since the lowest states are too close to rank with confidence. One of them has opposed spins and no net moment, and the values are for another. The pairs that O bridges at over 140° are Cu–O–Cu at 3.82 Å (157°).", "This is the lowest state found from 11 collinear starts. The list's distances and energies, per Cu, are from rougher runs with fewer k-points, on the structure relaxed from parallel spins. With the two compared states relaxed and with the full k-points, the best other state lies 2.2 meV per Cu higher. The gap depends on the order: in r²SCAN and on the same k-points, another state, with opposed spins and no net moment, has a gap of 0.25 eV. The list leaves out further states, from +8.6 up.", "It is a half-metal, with its gap in the majority spin."]}}